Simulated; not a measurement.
{"film": "amorphous In–Ga–Zn oxide (In:Ga:Zn = 4:2:3)", "defect": "an oxygen vacancy", "series": "Oxygen vacancies in amorphous In–Ga–Zn oxide (In:Ga:Zn = 4:2:3), from site to site", "method": "Plane-wave PAW DFT in our DFT code, at the one k-point (¼, ¼, ¼) and at the film's own fixed lattice. r²SCAN found the structures, with the middle of a smooth cutoff at 330 eV in the searches and then at 540 eV. HSE06, DD-PBE0 and HISS are single points at those structures, at 510 eV. DD-PBE0 has 1/ε∞ = 0.267 of exact exchange, by the film's calculated ε∞, and HISS is a double range-separated hybrid. An even number of electrons was relaxed without spin, and then tested for a lower magnetic state in r²SCAN, but in the hybrids only at saddles with a narrow gap. \"HSE06, relaxed\" is no single point, but has each structure converged again in HSE06. At each charge DFT relaxed starting structures about the site, and for a full shell that stayed there a learned potential proposed more. The lowest form at the site was taken, which needn't be the lowest in the cell. Where hops were searched, it then settled, step by step, into any lower minimum that it reaches with its electrons kept, either over less than 0.2 eV or, if that minimum is no hop away, by a way no higher than its lowest hop. Values are for the settled form unless they say otherwise. A vacancy lies at that O site of the perfect film which is left over when all O are matched to those by the least movement, so it can move while trapped electrons stay on some of the same metals. An ionised one often settles at another site, and its main level then includes that move. Annealing, which wasn't done, would let an ionised one find lower sites and the glass close up further about it, and so raise its levels. A formation energy has the Fermi level at the conduction edge, counts O from ½O₂ and H from ½H₂ at rest, and has Kumagai and Oba's correction for a charge's images. A level (q/q′) is the Fermi level at which those charges tie. Levels are counted from the same method's conduction edge in the perfect cell, with its atoms at rest, so a negative one is in the gap and a positive one in the band. That edge is at Γ, from a 2×2×2 mesh. Electrons that spread over more than a quarter of the atoms are the band's, and give no value. Atoms' shares and charges, lengths and harmonic wavenumbers are r²SCAN's. A free energy adds the ideal gas and three modes for each atom that comes or goes, and no other change in the film's vibrations or edges. To see whether the glass itself had relaxed, each full shell's form was undone, with any missing O put back in the best of up to 25 holes. A form one hop away wasn't, and may include such a gain. It's the end of one of the lowest few hops, and others may end lower. In, Ga and Zn count as bonded to O within 2.65, 2.35 and 2.5 Å, and to H within 2.45, 2.2 and 2.25. A bond to O is broken or made if it passes that by 0.15 Å on both sides. Coordinates are in Å from the O, the vacant site, the H or the middle of two H.", "film's_making": "The film is modelled by 6 cubic, periodic and stoichiometric cells of 168 atoms, with no surface and no hydrogen of their own. A learned potential cooled each from a melt, at 10 K/ps from 1,900 to 700 K, at no pressure. 2 more of this film's cells were dropped for beginning to crystallise. r²SCAN relaxed the cells to zero pressure, though a cube keeps a shear stress of about 1 GPa, and aged them: it put a vacancy (neutral, and +2) or a proton at each O, or a hydride beside each metal atom, relaxed, undid that and relaxed again, and kept any form that was over 0.04 eV lower with no O–O or metal–metal bond. A wider search can still find lower ones. A sputtered or ALD film isn't made so, and its structure may differ.", "known_errors": "At 34 sites r²SCAN's search was repeated with twice the effort and another seed. Of their 60 forms, 49 kept their energy within 0.05 eV. Seven came out lower, by up to 0.4 eV (about 30% of r²SCAN's gap), and four higher, by up to 0.75. Forms in five compositions were relaxed again in cells eight times as large, in r²SCAN at the lower cutoff and with no new search. Some bare vacancies then gave their electrons to the band, and fell by 0.4 to 1.5 eV (30% of r²SCAN's gap or more), so the small cell can hold forms that a film wouldn't. They were all three neutral ones whose filled level lay within 0.3 eV of the conduction edge, three of 13 from there to 0.7, and seven of nine at +1 within 0.6, but none of 13 deeper forms. With electrons kept at the defect, 39 levels moved by 0.05 eV (root mean square; 4% of that gap), and 81 formation energies by 0.06, but 20 others, in which more than five atoms move over 0.5 Å, by 0.18 (15%). At the same structures, 16 r²SCAN levels differed in VASP by 0.04 eV, and 40 formation energies by 0.07 (root mean squares; 3 and 5% of the gap). From each method's conduction edge, 29 levels lay on average 0.57 eV higher in r²SCAN than in the RPA with G₀W₀'s edge, and 0.40 higher in HSE06 (19 and 14% of G₀W₀'s gap). DD-PBE0's and HISS's differed from the RPA's by 2 and 5% of it (root mean squares), though their gaps are 17% wider. Where the ionised vacancy barely stays at its site, how far it settles depends on the search. ", "lab_check": "We found no measured thermodynamic level or formation energy of this defect in an amorphous film, so those and their trends with composition are unchecked. In crystalline ZnO, each method makes the vacancy deep, with no stable +1 charge, as is observed. Its filled level's depth there was 32% (1.0 eV) less than its absorption peak's energy in HSE06, which misses our bar of 0.8 eV, and 9 to 11% less in DD-PBE0 and HISS. With no bar set, 53 neutral vacancies' filled levels in amorphous InGaZnO₄ were compared with the mean optical depths of states in two sorts of transistor, which were put down to vacancies only by comparison with DFT. On average HSE06's were 17 and 31% too shallow, DD-PBE0's 36 and 13% too deep, and HISS's within 15%. HSE06's gap of amorphous InGaZnO₄ is 21% under measured ones, and DD-PBE0's and HISS's are 8 to 9% over.", "cell": {"atoms": "In32 Ga16 Zn24 O96", "side_Å": 13.03, "film's_density_g/cm³": 6.04}, "site": "cell 6, site 152 (InGaZn2), an O that was chosen at random, apart from its cell's others", "that_O_in_the_perfect_film": {"its_metals_(and_how_many_O_each_has)": "Ga at 1.82 Å (4 O), Zn at 1.97 Å (4 O), Zn at 2.02 Å (5 O), In at 2.26 Å (6 O)", "Bader_charge_e": -1.3, "electron's_potential_energy_over_the_mean_at_O_eV": -0.14, "atoms_within_3.5_Å_xyz": "O 0.00 0.00 0.00; Ga 0.23 -1.33 -1.23; Zn -1.48 1.23 -0.46; Zn -0.13 -1.27 1.56; In 1.37 1.49 1.02; O -0.63 2.47 0.79; O 0.29 0.55 2.67; O -0.62 -2.71 -0.26; O 1.86 -1.55 1.66; O 1.97 -1.59 -1.58; O 2.34 1.74 -0.76; O -0.97 -1.27 -2.62; O -2.98 0.38 -1.17; Zn 2.99 -1.75 0.11"}, "cell's_gap_eV": {"r²SCAN": 1.01, "HSE06": 2.14, "DD-PBE0": 3.0, "HISS": 3.04, "HSE06, relaxed": 2.21}, "calculated_static_permittivity_in_the_correction": 13.1, "charges": [{"charge": "+2", "starting_structures": "27, of which 3 went to another place or bonding", "film's_change": {"furthest_move": "Ga by 2.22 Å", "move_over_0.5_Å": "1 Ga, 4 O and 3 Zn", "bonds_broken": "3 In–O, 2 Ga–O and 2 Zn–O", "bonds_made": "3 In–O, 3 Ga–O and 2 Zn–O"}, "atoms_within_3.5_Å_xyz": "Zn -1.40 1.16 -1.04; O -0.14 0.32 -2.27; O -0.50 2.37 0.21; In 1.38 1.73 1.10; Ga 1.61 0.27 -1.98; O 0.29 0.62 2.48; Zn 0.18 -2.37 1.33; O 2.29 1.60 -0.82; O -0.63 -2.86 -0.31; O -2.66 -0.38 -1.32; O 1.92 -1.61 1.68; O 2.28 -1.35 -1.68", "formation_energy_eV": {"r²SCAN": 2.91, "HSE06": 3.16, "DD-PBE0": 3.92, "HISS": 4.24, "HSE06, relaxed": 3.28}, "of_which_the_images'_correction_in_r²SCAN_eV": 0.35, "a_lower_form_one_hop_away": {"hop": "the vacancy moves", "barrier_in_r²SCAN_eV": 0.45, "formation_energy_eV": {"r²SCAN": 2.7, "HSE06": 3.0, "DD-PBE0": 3.78, "HISS": 4.16, "HSE06, relaxed": 3.09}}}, {"charge": "+1", "starting_structures": "4, of which 1 gave electrons to the conduction band", "trapped_electrons": {"of_the_highest_filled_level": "Ga with 3 O has 28% (and gains 0.54 e), Zn with 3 O has 9% (and gains 0.11 e)", "closest_of_those_metals": "Ga–Zn at 2.97 Å, against 3.17 in the perfect film"}, "film's_change": {"furthest_move": "O by 0.40 Å", "bonds_broken": "1 In–O"}, "trapped_electrons'_Kohn–Sham_level_eV": {"r²SCAN": -0.71, "HSE06": -1.33, "DD-PBE0": -2.13, "HISS": -1.94, "HSE06, relaxed": -1.34}, "formation_energy_eV": {"r²SCAN": 4.04, "HSE06": 4.17, "DD-PBE0": 4.59, "HISS": 4.99, "HSE06, relaxed": 4.22}, "of_which_the_images'_correction_in_r²SCAN_eV": 0.11}, {"charge": "0", "starting_structures": "35", "trapped_electrons": {"of_the_highest_filled_level": "Ga with 3 O has 21% (and gains 0.79 e), Zn with 3 O has 15% (and gains 0.32 e)", "closest_of_those_metals": "Ga–Zn at 2.50 Å, against 3.17 in the perfect film"}, "film's_change": {"furthest_move": "Ga by 0.38 Å"}, "atoms_within_3.5_Å_xyz": "Ga 0.15 -0.96 -1.13; Zn -1.24 1.04 -0.58; Zn -0.08 -1.48 1.49; In 1.44 1.60 1.07; O 0.25 0.43 2.46; O -0.58 2.39 0.71; O -0.60 -2.60 -0.20; O 1.85 -1.49 -1.56; O 1.89 -1.56 1.63; O 2.31 1.70 -0.76; O -0.95 -1.25 -2.65; O -2.93 0.36 -1.17; Zn 2.97 -1.75 0.03", "trapped_electrons'_Kohn–Sham_level_eV": {"r²SCAN": -0.59, "HSE06": -1.21, "DD-PBE0": -2.0, "HISS": -1.73, "HSE06, relaxed": -1.4}, "formation_energy_eV": {"r²SCAN": 3.79, "HSE06": 3.64, "DD-PBE0": 3.69, "HISS": 4.12, "HSE06, relaxed": 3.62}, "a_lower_form_one_hop_away": {"hop": "the vacancy moves", "barrier_in_r²SCAN_eV": 1.26, "formation_energy_eV": {"r²SCAN": 3.32, "HSE06": 3.1, "DD-PBE0": 3.15, "HISS": 3.55, "HSE06, relaxed": 3.11}}}], "level_(+2/0)_from_the_conduction_edge_eV": {"r²SCAN": 0.44, "HSE06": 0.24, "DD-PBE0": -0.12, "HISS": -0.06, "HSE06, relaxed": 0.17}, "that_level_with_the_lower_forms_one_hop_away_eV": {"r²SCAN": 0.31, "HSE06": 0.05, "DD-PBE0": -0.31, "HISS": -0.31, "HSE06, relaxed": 0.01}, "stable_charge_at_the_conduction_edge,_before_any_hop": {"r²SCAN": "+2", "HSE06": "+2", "DD-PBE0": "0", "HISS": "0", "HSE06, relaxed": "+2"}, "those_methods_agree_on_it": false, "levels_with_every_charge_at_the_chosen_site_eV": {"(+2/+1)": {"r²SCAN": 1.13, "HSE06": 1.01, "DD-PBE0": 0.67, "HISS": 0.75, "HSE06, relaxed": 0.94}, "(+1/0)": {"r²SCAN": -0.25, "HSE06": -0.53, "DD-PBE0": -0.9, "HISS": -0.87, "HSE06, relaxed": -0.6}}, "correlation_energy_U_there,_the_second_electron's_level_less_the_first's_eV": {"r²SCAN": -1.38, "HSE06": -1.55, "DD-PBE0": -1.57, "HISS": -1.62, "HSE06, relaxed": -1.54}, "repeats": [{"method": "Exact exchange with RPA correlation in our DFT code, on r²SCAN's orbitals, with a screening cutoff of 200 eV and at the same k-point and structures. The program warns of so coarse a mesh, but in one InGaZnO₄ cell a 2×2×2 one moved a level and two barriers by under 0.01 eV (about 1% of a barrier). The gap and the edge are G₀W₀'s, on r²SCAN, with a 2×2×2 mesh and a screening cutoff of 100 eV, and the images' correction is r²SCAN's.", "cell's_gap_eV": 2.57, "level_(+2/0)_from_the_conduction_edge_eV": -0.02}], "notes": ["At charge +2, the film doesn't go back once the defect is undone, but in r²SCAN stays 0.40 eV over where it began."], "note_on_the_runs": "A run of rough relaxations has up to four, with the time of all and the steps of the longest.", "run_times": ["rough r²SCAN relaxations of a search, in our DFT code, 27 runs (167 to 168 atoms): 51 to 723 s each on 8 vCPUs (AMD EPYC).", "relaxations with a learned potential, and not DFT, 2 runs (167 atoms): 5 to 6 s each on one shared H100.", "r²SCAN relaxation and single point, in our DFT code, 5 runs (167 to 168 atoms): 218 to 1,224 s each on 8 vCPUs (AMD EPYC, Intel Xeon).", "single points in HSE06, DD-PBE0, HISS, with the search for lower states, in our DFT code, 4 runs (167 to 168 atoms): 48 to 153 s each on one H200.", "HSE06 relaxation and single point, in our DFT code, 3 runs (167 atoms): 27 to 58 s each on one H200.", "rough r²SCAN relaxations of a search, in our DFT code, 2 runs (167 atoms): 269 to 305 s each on 4 vCPUs (AMD EPYC).", "the molecule O₂ in each method, in our DFT code (2 atoms): 291 s on 8 vCPUs (AMD EPYC).", "r²SCAN force constants by finite differences, in our DFT code (168 atoms): 266 s on 8 vCPUs (AMD EPYC).", "single point with r²SCAN, then GW, in our DFT code (168 atoms): 48 s on one H200.", "single point with r²SCAN, then the RPA, in our DFT code, 2 runs (167 atoms): 97 to 101 s each on one H200.", "HSE06 relaxation and single point, in our DFT code (168 atoms): 25 s on one H100.", "single points in r²SCAN, HSE06, DD-PBE0, HISS, with the search for lower states, in our DFT code (168 atoms): 136 s on one H200.", "single points in HSE06, with the search for lower states, in our DFT code (168 atoms): 36 s on one H200."]}